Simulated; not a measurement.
{"material": "amorphous Zr₀.₇Ti₀.₃O₂ on GaN", "family": "amorphous insulators on GaN and silicon carbide", "design": {"channel": "GaN", "host": "Zr", "guest": "Ti", "share": 0.3, "nitrogen": 0}, "what": "one periodic stack of amorphous Zr₀.₇Ti₀.₃O₂ and GaN(0001), with two interfaces", "formula": "Ga120Ti11Zr25H18N120O81", "method": "Quenched from the melt with the learned potential PET-MAD, and partly relaxed in r²SCAN with the channel's inner planes held. The barriers use this stack's line-up, HSE06 edges for the channel, and dielectric-dependent PBE0 edges for the vibrating glass. The channel is two mirrored halves, whose backs are capped with hydrogen and face each other across a gap.", "check_against_measurements": {"summary": "Barriers for holes were compared with 18 photoemission values from three groups, mostly of simple oxides on GaN. A change of insulator within one group's values was 0.63 eV off, against 1.03 eV for predicting no change, but among the metal oxides alone it was hardly better than predicting no change. Barriers for electrons failed the same check (1.6 eV off, no better than no change), and oxynitrides, the interface's own dipole and the other properties are unchecked.", "properties": {"barrier for holes": {"bar": "missed, with an error in a change of 0.63 eV, where 0.5 was allowed and predicting no change gives 1.03", "least_change_taken_as_resolved": "0.65 eV"}}, "failed": {"barrier for electrons": "an error in a change of 1.63 eV, against a bar of 0.50 and 1.60 for predicting no change"}}, "known_limit": "Against 12 measured cases on GaN and SiC, ten of this method's conduction edges were within about 0.8 eV, as often high as low. MgO's was about 3 eV too low, and that of an oxide of Al and Ti 1.5 eV too high. So a change in the barrier for electrons between insulators was no better than predicting none.", "caveats": ["By our own rule, a cell is partly crystallised if its cations' strongest Bragg peak is over half a perfect crystal's. Glassy ones have 0.15 to 0.4 of it, and some lie between.", "The hybrid's gaps of these glasses can miss those of real films by about 2 eV either way. Silica's is 9.9 eV against a measured 8.9 (Afanas'ev and Stesmans, 2000), and MgO's barriers on GaN are 2.3 eV for holes and 0.1 for electrons, against a measured 1.2 and 2.8 (Supardan and colleagues, 2019)."], "against_photoemission": "This very pair wasn't compared. In the check's ZrO₂ on GaN, the insulator's conduction edge over the channel's valence edge is 0.32 eV below one group's measured value, and the barrier for holes is 0.75 eV above one group's measured value. This design may miss by another amount.", "quench_ps": 13.8, "partly_crystallised": false, "strongest_bragg_peak_of_the_cations": 0.337, "barriers_ev": {"electrons": 0.969, "holes": 0.851}, "r2scan_gap_at_one_k_point_ev": 2.429, "largest_force_left_ev_angstrom": 0.038, "structure_from_learned_potential": {"lattice_angstrom": [[9.567, 5.524, 0.0], [-9.567, 5.524, 0.0], [0.0, 0.0, 44.206]], "sites_fractional": [["Ga", 0.0014, 0.4976, 0.6332], ["Ga", 0.1712, 0.8344, 0.6345], ["Ga", 0.001, 0.9979, 0.6349], ["Ga", 0.1716, 0.3339, 0.6349], ["Ga", 0.3398, 0.6695, 0.6332], ["Ga", 0.3377, 0.1649, 0.6344], ["Ga", 0.5011, 0.4977, 0.6346], ["Ga", 0.668, 0.832, 0.633], ["Ga", 0.5038, 0.9984, 0.635], ["Ga", 0.6711, 0.3335, 0.6345], ["Ga", 0.8371, 0.6651, 0.6345], ["Ga", 0.8377, 0.1662, 0.6349], ["N", 0.1696, 0.6673, 0.6199], ["N", 0.3376, 0.9994, 0.6203], ["N", 0.1692, 0.1646, 0.6207], ["N", 0.3354, 0.5003, 0.6199], ["N", 0.5035, 0.8351, 0.6186], ["N", 0.5035, 0.3312, 0.62], ["N", 0.6691, 0.6639, 0.6206], ["N", 0.8361, 0.9993, 0.6201], ["N", 0.6703, 0.1657, 0.6205], ["N", 0.8356, 0.4997, 0.6194], ["N", 0.0035, 0.8331, 0.6205], ["N", 0.0042, 0.3316, 0.6202], ["Ga", 0.1671, 0.6671, 0.5759], ["Ga", 0.3341, 0.9999, 0.5761], ["Ga", 0.1669, 0.1663, 0.5763], ["Ga", 0.3334, 0.5, 0.5759], ["Ga", 0.5003, 0.834, 0.5753], ["Ga", 0.5006, 0.3329, 0.576], ["Ga", 0.6668, 0.6659, 0.5761], ["Ga", 0.8338, 0.0002, 0.576], ["Ga", 0.6671, 0.1664, 0.5763], ["Ga", 0.8334, 0.4999, 0.5757], ["Ga", 0.0005, 0.8334, 0.5761], ["Ga", 0.0006, 0.3328, 0.576], ["N", 0.0, 0.5, 0.5615], ["N", 0.1667, 0.8333, 0.5615], ["N", 0.0, 0.0, 0.5615], ["N", 0.1667, 0.3333, 0.5615], ["N", 0.3333, 0.6667, 0.5615], ["N", 0.3333, 0.1667, 0.5615], ["N", 0.5, 0.5, 0.5615], ["N", 0.6667, 0.8333, 0.5615], ["N", 0.5, 0.0, 0.5615], ["N", 0.6667, 0.3333, 0.5615], ["N", 0.8333, 0.6667, 0.5615], ["N", 0.8333, 0.1667, 0.5615], ["Ga", 0.0, 0.5, 0.5172], ["Ga", 0.1667, 0.8333, 0.5172], ["Ga", 0.0, 0.0, 0.5172], ["Ga", 0.1667, 0.3333, 0.5172], ["Ga", 0.3333, 0.6667, 0.5172], ["Ga", 0.3333, 0.1667, 0.5172], ["Ga", 0.5, 0.5, 0.5172], ["Ga", 0.6667, 0.8333, 0.5172], ["Ga", 0.5, 0.0, 0.5172], ["Ga", 0.6667, 0.3333, 0.5172], ["Ga", 0.8333, 0.6667, 0.5172], ["Ga", 0.8333, 0.1667, 0.5172], ["N", 0.1667, 0.6667, 0.5027], ["N", 0.3333, 1.0, 0.5027], ["N", 0.1667, 0.1667, 0.5027], ["N", 0.3333, 0.5, 0.5027], ["N", 0.5, 0.8333, 0.5027], ["N", 0.5, 0.3333, 0.5027], ["N", 0.6667, 0.6667, 0.5027], ["N", 0.8333, 1.0, 0.5027], ["N", 0.6667, 0.1667, 0.5027], ["N", 0.8333, 0.5, 0.5027], ["N", 0.0, 0.8333, 0.5027], ["N", 1.0, 0.3333, 0.5027], ["Ga", 0.1667, 0.6667, 0.4584], ["Ga", 0.3333, 1.0, 0.4584], ["Ga", 0.1667, 0.1667, 0.4584], ["Ga", 0.3333, 0.5, 0.4584], ["Ga", 0.5, 0.8333, 0.4584], ["Ga", 0.5, 0.3333, 0.4584], ["Ga", 0.6667, 0.6667, 0.4584], ["Ga", 0.8333, 1.0, 0.4584], ["Ga", 0.6667, 0.1667, 0.4584], ["Ga", 0.8333, 0.5, 0.4584], ["Ga", 0.0, 0.8333, 0.4584], ["Ga", 1.0, 0.3333, 0.4584], ["N", 0.0, 0.5, 0.444], ["N", 0.1667, 0.8333, 0.444], ["N", 0.0, 0.0, 0.444], ["N", 0.1667, 0.3333, 0.444], ["N", 0.3333, 0.6667, 0.444], ["N", 0.3333, 0.1667, 0.444], ["N", 0.5, 0.5, 0.444], ["N", 0.6667, 0.8333, 0.444], ["N", 0.5, 0.0, 0.444], ["N", 0.6667, 0.3333, 0.444], ["N", 0.8333, 0.6667, 0.444], ["N", 0.8333, 0.1667, 0.444], ["Ga", 0.0, 0.5, 0.3997], ["Ga", 0.1667, 0.8333, 0.3997], ["Ga", 0.0, 0.0, 0.3997], ["Ga", 0.1667, 0.3333, 0.3997], ["Ga", 0.3333, 0.6667, 0.3997], ["Ga", 0.3333, 0.1667, 0.3997], ["Ga", 0.5, 0.5, 0.3997], ["Ga", 0.6667, 0.8333, 0.3997], ["Ga", 0.5, 0.0, 0.3997], ["Ga", 0.6667, 0.3333, 0.3997], ["Ga", 0.8333, 0.6667, 0.3997], ["Ga", 0.8333, 0.1667, 0.3997], ["N", 0.1667, 0.6667, 0.3852], ["N", 0.3333, 1.0, 0.3852], ["N", 0.1667, 0.1667, 0.3852], ["N", 0.3333, 0.5, 0.3852], ["N", 0.5, 0.8333, 0.3852], ["N", 0.5, 0.3333, 0.3852], ["N", 0.6667, 0.6667, 0.3852], ["N", 0.8333, 1.0, 0.3852], ["N", 0.6667, 0.1667, 0.3852], ["N", 0.8333, 0.5, 0.3852], ["N", 0.0, 0.8333, 0.3852], ["N", 1.0, 0.3333, 0.3852], ["H", 0.3333, 1.0, 0.3621], ["H", 0.1667, 0.1667, 0.3621], ["H", 0.3333, 0.5, 0.3621], ["H", 0.5, 0.8333, 0.3621], ["H", 0.6667, 0.6667, 0.3621], ["H", 0.6667, 0.1667, 0.3621], ["H", 0.8333, 0.5, 0.3621], ["H", 0.0, 0.8333, 0.3621], ["H", 1.0, 0.3333, 0.3621], ["Ga", 0.998, 0.4966, 0.9999], ["Ga", 0.1651, 0.8327, 0.0007], ["Ga", 0.9964, 0.9994, 0.001], ["Ga", 0.1636, 0.3313, 0.9987], ["Ga", 0.331, 0.6663, 0.0013], ["Ga", 0.3332, 0.1669, 0.9999], ["Ga", 0.4975, 0.499, 0.9996], ["Ga", 0.6644, 0.8319, 0.001], ["Ga", 0.4997, 0.0001, 0.9998], ["Ga", 0.666, 0.3361, 0.9998], ["Ga", 0.8344, 0.6687, 0.999], ["Ga", 0.8323, 0.1669, 0.0003], ["N", 0.1633, 0.665, 0.0147], ["N", 0.3317, 0.9993, 0.0143], ["N", 0.1656, 0.1654, 0.0141], ["N", 0.3308, 0.4985, 0.014], ["N", 0.4984, 0.8338, 0.0148], ["N", 0.4988, 0.3338, 0.0147], ["N", 0.6656, 0.6653, 0.0142], ["N", 0.83, 0.9996, 0.015], ["N", 0.6668, 0.1692, 0.0142], ["N", 0.8334, 0.501, 0.0139], ["N", 0.9987, 0.8333, 0.0146], ["N", 0.9993, 0.3319, 0.0146], ["Ga", 0.1661, 0.6663, 0.0588], ["Ga", 0.3332, 0.0001, 0.0585], ["Ga", 0.1669, 0.1669, 0.0584], ["Ga", 0.333, 0.4994, 0.0584], ["Ga", 0.4999, 0.8337, 0.0588], ["Ga", 0.5, 0.3336, 0.0586], ["Ga", 0.6666, 0.6662, 0.0584], ["Ga", 0.833, 0.0001, 0.0589], ["Ga", 0.6669, 0.1673, 0.0584], ["Ga", 0.8334, 0.5002, 0.0583], ["Ga", 0.9997, 0.833, 0.0587], ["Ga", 0.0003, 0.3332, 0.0586], ["N", 0.0, 0.5, 0.0732], ["N", 0.1667, 0.8333, 0.0732], ["N", 0.0, 0.0, 0.0732], ["N", 0.1667, 0.3333, 0.0732], ["N", 0.3333, 0.6667, 0.0732], ["N", 0.3333, 0.1667, 0.0732], ["N", 0.5, 0.5, 0.0732], ["N", 0.6667, 0.8333, 0.0732], ["N", 0.5, 0.0, 0.0732], ["N", 0.6667, 0.3333, 0.0732], ["N", 0.8333, 0.6667, 0.0732], ["N", 0.8333, 0.1667, 0.0732], ["Ga", 0.0, 0.5, 0.1175], ["Ga", 0.1667, 0.8333, 0.1175], ["Ga", 0.0, 0.0, 0.1175], ["Ga", 0.1667, 0.3333, 0.1175], ["Ga", 0.3333, 0.6667, 0.1175], ["Ga", 0.3333, 0.1667, 0.1175], ["Ga", 0.5, 0.5, 0.1175], ["Ga", 0.6667, 0.8333, 0.1175], ["Ga", 0.5, 0.0, 0.1175], ["Ga", 0.6667, 0.3333, 0.1175], ["Ga", 0.8333, 0.6667, 0.1175], ["Ga", 0.8333, 0.1667, 0.1175], ["N", 0.1667, 0.6667, 0.132], ["N", 0.3333, 1.0, 0.132], ["N", 0.1667, 0.1667, 0.132], ["N", 0.3333, 0.5, 0.132], ["N", 0.5, 0.8333, 0.132], ["N", 0.5, 0.3333, 0.132], ["N", 0.6667, 0.6667, 0.132], ["N", 0.8333, 1.0, 0.132], ["N", 0.6667, 0.1667, 0.132], ["N", 0.8333, 0.5, 0.132], ["N", 0.0, 0.8333, 0.132], ["N", 1.0, 0.3333, 0.132], ["Ga", 0.1667, 0.6667, 0.1763], ["Ga", 0.3333, 1.0, 0.1763], ["Ga", 0.1667, 0.1667, 0.1763], ["Ga", 0.3333, 0.5, 0.1763], ["Ga", 0.5, 0.8333, 0.1763], ["Ga", 0.5, 0.3333, 0.1763], ["Ga", 0.6667, 0.6667, 0.1763], ["Ga", 0.8333, 1.0, 0.1763], ["Ga", 0.6667, 0.1667, 0.1763], ["Ga", 0.8333, 0.5, 0.1763], ["Ga", 0.0, 0.8333, 0.1763], ["Ga", 1.0, 0.3333, 0.1763], ["N", 0.0, 0.5, 0.1907], ["N", 0.1667, 0.8333, 0.1907], ["N", 0.0, 0.0, 0.1907], ["N", 0.1667, 0.3333, 0.1907], ["N", 0.3333, 0.6667, 0.1907], ["N", 0.3333, 0.1667, 0.1907], ["N", 0.5, 0.5, 0.1907], ["N", 0.6667, 0.8333, 0.1907], ["N", 0.5, 0.0, 0.1907], ["N", 0.6667, 0.3333, 0.1907], ["N", 0.8333, 0.6667, 0.1907], ["N", 0.8333, 0.1667, 0.1907], ["Ga", 0.0, 0.5, 0.235], ["Ga", 0.1667, 0.8333, 0.235], ["Ga", 0.0, 0.0, 0.235], ["Ga", 0.1667, 0.3333, 0.235], ["Ga", 0.3333, 0.6667, 0.235], ["Ga", 0.3333, 0.1667, 0.235], ["Ga", 0.5, 0.5, 0.235], ["Ga", 0.6667, 0.8333, 0.235], ["Ga", 0.5, 0.0, 0.235], ["Ga", 0.6667, 0.3333, 0.235], ["Ga", 0.8333, 0.6667, 0.235], ["Ga", 0.8333, 0.1667, 0.235], ["N", 0.1667, 0.6667, 0.2495], ["N", 0.3333, 1.0, 0.2495], ["N", 0.1667, 0.1667, 0.2495], ["N", 0.3333, 0.5, 0.2495], ["N", 0.5, 0.8333, 0.2495], ["N", 0.5, 0.3333, 0.2495], ["N", 0.6667, 0.6667, 0.2495], ["N", 0.8333, 1.0, 0.2495], ["N", 0.6667, 0.1667, 0.2495], ["N", 0.8333, 0.5, 0.2495], ["N", 0.0, 0.8333, 0.2495], ["N", 1.0, 0.3333, 0.2495], ["H", 0.3333, 1.0, 0.2726], ["H", 0.1667, 0.1667, 0.2726], ["H", 0.3333, 0.5, 0.2726], ["H", 0.5, 0.8333, 0.2726], ["H", 0.6667, 0.6667, 0.2726], ["H", 0.6667, 0.1667, 0.2726], ["H", 0.8333, 0.5, 0.2726], ["H", 0.0, 0.8333, 0.2726], ["H", 1.0, 0.3333, 0.2726], ["Zr", 0.8136, 0.9937, 0.9308], ["Zr", 0.5797, 0.5886, 0.7497], ["O", 0.6569, 0.8369, 0.959], ["Zr", 0.17, 0.6574, 0.6976], ["O", 0.2893, 0.9018, 0.8475], ["O", 0.1928, 0.5586, 0.7332], ["O", 0.6977, 0.3387, 0.6759], ["O", 0.4588, 0.6884, 0.8614], ["O", 0.7086, 0.5277, 0.7281], ["O", 0.6189, 0.9182, 0.9056], ["O", 0.3423, 0.8363, 0.7251], ["O", 0.7333, 0.592, 0.8293], ["O", 0.9951, 0.3764, 0.7954], ["O", 0.8489, 0.1715, 0.6771], ["O", 0.7829, 0.0885, 0.7804], ["O", 0.8508, 0.6662, 0.6767], ["Ti", 0.9467, 0.3194, 0.9278], ["O", 0.94, 0.0074, 0.7359], ["O", 0.1668, 0.6319, 0.786], ["O", 0.2061, 0.3109, 0.8876], ["Ti", 0.7582, 0.9054, 0.7623], ["O", 0.5434, 0.4159, 0.7846], ["O", 0.0811, 0.7581, 0.9028], ["Zr", 0.4909, 0.721, 0.928], ["Zr", 0.3029, 0.3267, 0.9284], ["O", 0.0376, 0.9042, 0.8546], ["O", 0.0088, 0.5087, 0.6744], ["O", 0.9507, 0.1432, 0.843], ["O", 0.6251, 0.2319, 0.7803], ["O", 0.3485, 0.181, 0.9578], ["Zr", 0.4785, 0.9134, 0.8739], ["O", 0.7865, 0.298, 0.9095], ["Zr", 0.5896, 0.0345, 0.7953], ["O", 0.9776, 0.9838, 0.677], ["O", 0.9882, 0.6199, 0.7239], ["Ti", 0.1101, 0.0521, 0.761], ["O", 0.2125, 0.4324, 0.8315], ["O", 0.1508, 0.6227, 0.8535], ["O", 0.1121, 0.9303, 0.7921], ["O", 0.6609, 0.9883, 0.7233], ["O", 0.7231, 0.7349, 0.7817], ["Ti", 0.3378, 0.311, 0.6967], ["O", 0.9472, 0.1754, 0.9066], ["O", 0.9725, 0.9821, 0.9593], ["O", 0.8444, 0.1669, 0.9581], ["O", 0.166, 0.2218, 0.7848], ["Zr", 0.6199, 0.6428, 0.8614], ["O", 0.5053, 0.0263, 0.9589], ["Ti", 0.779, 0.396, 0.876], ["O", 0.0066, 0.6988, 0.8259], ["Zr", 0.3544, 0.7104, 0.7636], ["O", 0.8794, 0.5133, 0.7848], ["O", 0.4954, 0.5007, 0.9572], ["O", 0.2315, 0.1721, 0.8431], ["O", 0.1617, 0.3191, 0.9572], ["Zr", 0.4107, 0.2247, 0.864], ["O", 0.1862, 0.8439, 0.6772], ["O", 0.9244, 0.9762, 0.789], ["Zr", 0.2538, 0.5214, 0.8735], ["Zr", 0.8859, 0.7997, 0.8172], ["Zr", 0.3097, 0.9937, 0.7101], ["O", 0.0082, 0.4875, 0.9579], ["O", 0.6398, 0.821, 0.6738], ["Zr", 0.1598, 0.6607, 0.9331], ["O", 0.8307, 0.6667, 0.9571], ["O", 0.4638, 0.0797, 0.8917], ["O", 0.9935, 0.28, 0.7388], ["O", 0.7417, 0.7787, 0.7283], ["O", 0.3485, 0.6968, 0.6746], ["O", 0.4865, 0.3315, 0.9074], ["O", 0.6238, 0.3119, 0.8533], ["O", 0.634, 0.6689, 0.9078], ["O", 0.5123, 0.0011, 0.6775], ["Zr", 0.6871, 0.1667, 0.7035], ["O", 0.115, 0.9183, 0.7298], ["Zr", 0.3351, 0.3871, 0.8088], ["O", 0.3285, 0.682, 0.9595], ["O", 0.429, 0.144, 0.8208], ["Ti", 0.8155, 0.4984, 0.7032], ["Ti", 0.4912, 0.2561, 0.7566], ["O", 0.4636, 0.4547, 0.6745], ["Zr", 0.9743, 0.189, 0.8007], ["O", 0.4425, 0.3748, 0.7328], ["Ti", 0.1103, 0.7859, 0.8603], ["Zr", 0.0121, 0.1767, 0.7058], ["Zr", 0.0605, 0.1068, 0.8729], ["Ti", 0.288, 0.9836, 0.8073], ["O", 0.5942, 0.0028, 0.8384], ["O", 0.3757, 0.9054, 0.7869], ["O", 0.2016, 0.0884, 0.9073], ["Zr", 0.5068, 0.1724, 0.9346], ["O", 0.5077, 0.1572, 0.7235], ["O", 0.4018, 0.5555, 0.7804], ["O", 0.6535, 0.3504, 0.9574], ["O", 0.4605, 0.4299, 0.847], ["O", 0.177, 0.3141, 0.6771], ["O", 0.0852, 0.4777, 0.9054], ["Ti", 0.5253, 0.8305, 0.6997], ["Zr", 0.6738, 0.5312, 0.9324], ["O", 0.3213, 0.1101, 0.7645], ["O", 0.7612, 0.8238, 0.8457], ["Zr", 0.7102, 0.4165, 0.8092], ["O", 0.3358, 0.1559, 0.6773], ["O", 0.8087, 0.3492, 0.7269], ["Zr", 0.0652, 0.9136, 0.9284], ["O", 0.3612, 0.5256, 0.9127], ["O", 0.1494, 0.8199, 0.9584], ["O", 0.1877, 0.181, 0.724], ["O", 0.4776, 0.6846, 0.7283], ["O", 0.3324, 0.7478, 0.9036], ["Ti", 0.0466, 0.5511, 0.8182], ["O", 0.8773, 0.425, 0.8416], ["Zr", 0.9936, 0.4581, 0.7532], ["O", 0.5685, 0.8528, 0.776], ["O", 0.9183, 0.9289, 0.9035], ["O", 0.772, 0.5423, 0.8917], ["Zr", 0.924, 0.8303, 0.7074]]}, "structure_after_r2scan": {"lattice_angstrom": [[9.567, 5.524, 0.0], [-9.567, 5.524, 0.0], [0.0, 0.0, 44.206]], "sites_fractional": [["Ga", 0.0012, 0.4997, 0.6334], ["Ga", 0.1701, 0.836, 0.6352], ["Ga", 0.9996, 0.9981, 0.6351], ["Ga", 0.1704, 0.3342, 0.6353], ["Ga", 0.3378, 0.6705, 0.6336], ["Ga", 0.3371, 0.1658, 0.6348], ["Ga", 0.5001, 0.4982, 0.6349], ["Ga", 0.6665, 0.8326, 0.6333], ["Ga", 0.5026, 0.9993, 0.635], ["Ga", 0.6709, 0.3344, 0.6343], ["Ga", 0.8356, 0.6651, 0.6346], ["Ga", 0.8377, 0.167, 0.635], ["N", 0.169, 0.6694, 0.62], ["N", 0.3366, 0.0005, 0.6205], ["N", 0.1685, 0.1653, 0.621], ["N", 0.3343, 0.5011, 0.6204], ["N", 0.5022, 0.8356, 0.6188], ["N", 0.5027, 0.332, 0.6202], ["N", 0.6679, 0.6646, 0.6207], ["N", 0.835, 0.9997, 0.6202], ["N", 0.6702, 0.1662, 0.6206], ["N", 0.8353, 0.5007, 0.6193], ["N", 0.0023, 0.8335, 0.6207], ["N", 0.0038, 0.333, 0.6204], ["Ga", 0.1671, 0.6675, 0.576], ["Ga", 0.3339, 0.0, 0.5762], ["Ga", 0.1669, 0.1664, 0.5765], ["Ga", 0.3332, 0.5001, 0.5762], ["Ga", 0.5001, 0.834, 0.5755], ["Ga", 0.5005, 0.3331, 0.5762], ["Ga", 0.6667, 0.666, 0.5763], ["Ga", 0.8337, 0.0003, 0.5761], ["Ga", 0.6671, 0.1664, 0.5763], ["Ga", 0.8334, 0.5002, 0.5757], ["Ga", 0.0005, 0.8334, 0.5763], ["Ga", 0.0006, 0.3332, 0.5762], ["N", 0.0, 0.5, 0.5615], ["N", 0.1667, 0.8333, 0.5615], ["N", 0.0, 0.0, 0.5615], ["N", 0.1667, 0.3333, 0.5615], ["N", 0.3333, 0.6667, 0.5615], ["N", 0.3333, 0.1667, 0.5615], ["N", 0.5, 0.5, 0.5615], ["N", 0.6667, 0.8333, 0.5615], ["N", 0.5, 0.0, 0.5615], ["N", 0.6667, 0.3333, 0.5615], ["N", 0.8333, 0.6667, 0.5615], ["N", 0.8333, 0.1667, 0.5615], ["Ga", 0.0, 0.5, 0.5172], ["Ga", 0.1667, 0.8333, 0.5172], ["Ga", 0.0, 0.0, 0.5172], ["Ga", 0.1667, 0.3333, 0.5172], ["Ga", 0.3333, 0.6667, 0.5172], ["Ga", 0.3333, 0.1667, 0.5172], ["Ga", 0.5, 0.5, 0.5172], ["Ga", 0.6667, 0.8333, 0.5172], ["Ga", 0.5, 0.0, 0.5172], ["Ga", 0.6667, 0.3333, 0.5172], ["Ga", 0.8333, 0.6667, 0.5172], ["Ga", 0.8333, 0.1667, 0.5172], ["N", 0.1667, 0.6667, 0.5027], ["N", 0.3333, 1.0, 0.5027], ["N", 0.1667, 0.1667, 0.5027], ["N", 0.3333, 0.5, 0.5027], ["N", 0.5, 0.8333, 0.5027], ["N", 0.5, 0.3333, 0.5027], ["N", 0.6667, 0.6667, 0.5027], ["N", 0.8333, 1.0, 0.5027], ["N", 0.6667, 0.1667, 0.5027], ["N", 0.8333, 0.5, 0.5027], ["N", 0.0, 0.8333, 0.5027], ["N", 1.0, 0.3333, 0.5027], ["Ga", 0.1667, 0.6667, 0.4584], ["Ga", 0.3333, 1.0, 0.4584], ["Ga", 0.1667, 0.1667, 0.4584], ["Ga", 0.3333, 0.5, 0.4584], ["Ga", 0.5, 0.8333, 0.4584], ["Ga", 0.5, 0.3333, 0.4584], ["Ga", 0.6667, 0.6667, 0.4584], ["Ga", 0.8333, 1.0, 0.4584], ["Ga", 0.6667, 0.1667, 0.4584], ["Ga", 0.8333, 0.5, 0.4584], ["Ga", 0.0, 0.8333, 0.4584], ["Ga", 1.0, 0.3333, 0.4584], ["N", 0.0, 0.5, 0.444], ["N", 0.1667, 0.8333, 0.444], ["N", 0.0, 0.0, 0.444], ["N", 0.1667, 0.3333, 0.444], ["N", 0.3333, 0.6667, 0.444], ["N", 0.3333, 0.1667, 0.444], ["N", 0.5, 0.5, 0.444], ["N", 0.6667, 0.8333, 0.444], ["N", 0.5, 0.0, 0.444], ["N", 0.6667, 0.3333, 0.444], ["N", 0.8333, 0.6667, 0.444], ["N", 0.8333, 0.1667, 0.444], ["Ga", 0.0, 0.5, 0.3997], ["Ga", 0.1667, 0.8333, 0.3997], ["Ga", 0.0, 0.0, 0.3997], ["Ga", 0.1667, 0.3333, 0.3997], ["Ga", 0.3333, 0.6667, 0.3997], ["Ga", 0.3333, 0.1667, 0.3997], ["Ga", 0.5, 0.5, 0.3997], ["Ga", 0.6667, 0.8333, 0.3997], ["Ga", 0.5, 0.0, 0.3997], ["Ga", 0.6667, 0.3333, 0.3997], ["Ga", 0.8333, 0.6667, 0.3997], ["Ga", 0.8333, 0.1667, 0.3997], ["N", 0.1667, 0.6667, 0.3852], ["N", 0.3333, 1.0, 0.3852], ["N", 0.1667, 0.1667, 0.3852], ["N", 0.3333, 0.5, 0.3852], ["N", 0.5, 0.8333, 0.3852], ["N", 0.5, 0.3333, 0.3852], ["N", 0.6667, 0.6667, 0.3852], ["N", 0.8333, 1.0, 0.3852], ["N", 0.6667, 0.1667, 0.3852], ["N", 0.8333, 0.5, 0.3852], ["N", 0.0, 0.8333, 0.3852], ["N", 1.0, 0.3333, 0.3852], ["H", 0.3333, 1.0, 0.3621], ["H", 0.1667, 0.1667, 0.3621], ["H", 0.3333, 0.5, 0.3621], ["H", 0.5, 0.8333, 0.3621], ["H", 0.6667, 0.6667, 0.3621], ["H", 0.6667, 0.1667, 0.3621], ["H", 0.8333, 0.5, 0.3621], ["H", 0.0, 0.8333, 0.3621], ["H", 1.0, 0.3333, 0.3621], ["Ga", 0.9976, 0.4977, 0.0], ["Ga", 0.1645, 0.8333, 0.0007], ["Ga", 0.9957, 0.9995, 0.0011], ["Ga", 0.1625, 0.332, 0.9988], ["Ga", 0.3312, 0.6672, 0.0013], ["Ga", 0.3316, 0.1677, 0.0006], ["Ga", 0.4971, 0.4994, 0.9998], ["Ga", 0.6638, 0.8328, 0.001], ["Ga", 0.4982, 0.0005, 0.0001], ["Ga", 0.6645, 0.3353, 0.9996], ["Ga", 0.8333, 0.6683, 0.9991], ["Ga", 0.832, 0.1675, 0.0002], ["N", 0.1634, 0.6659, 0.0147], ["N", 0.3308, 0.0001, 0.0146], ["N", 0.164, 0.1663, 0.0143], ["N", 0.3303, 0.499, 0.0141], ["N", 0.498, 0.8345, 0.0149], ["N", 0.4985, 0.3343, 0.0149], ["N", 0.6652, 0.6661, 0.0142], ["N", 0.8298, 0.0003, 0.015], ["N", 0.6662, 0.1693, 0.0141], ["N", 0.8322, 0.5005, 0.0138], ["N", 0.9978, 0.8332, 0.0147], ["N", 0.9985, 0.3327, 0.0147], ["Ga", 0.166, 0.6665, 0.0588], ["Ga", 0.3331, 0.0001, 0.0587], ["Ga", 0.1665, 0.167, 0.0585], ["Ga", 0.3329, 0.4994, 0.0584], ["Ga", 0.4999, 0.8338, 0.0589], ["Ga", 0.5001, 0.3337, 0.0587], ["Ga", 0.6666, 0.6664, 0.0584], ["Ga", 0.8329, 0.0003, 0.0589], ["Ga", 0.6669, 0.1674, 0.0584], ["Ga", 0.8332, 0.5001, 0.0582], ["Ga", 0.9995, 0.833, 0.0587], ["Ga", 0.0002, 0.3333, 0.0586], ["N", 0.0, 0.5, 0.0732], ["N", 0.1667, 0.8333, 0.0732], ["N", 0.0, 0.0, 0.0732], ["N", 0.1667, 0.3333, 0.0732], ["N", 0.3333, 0.6667, 0.0732], ["N", 0.3333, 0.1667, 0.0732], ["N", 0.5, 0.5, 0.0732], ["N", 0.6667, 0.8333, 0.0732], ["N", 0.5, 0.0, 0.0732], ["N", 0.6667, 0.3333, 0.0732], ["N", 0.8333, 0.6667, 0.0732], ["N", 0.8333, 0.1667, 0.0732], ["Ga", 0.0, 0.5, 0.1175], ["Ga", 0.1667, 0.8333, 0.1175], ["Ga", 0.0, 0.0, 0.1175], ["Ga", 0.1667, 0.3333, 0.1175], ["Ga", 0.3333, 0.6667, 0.1175], ["Ga", 0.3333, 0.1667, 0.1175], ["Ga", 0.5, 0.5, 0.1175], ["Ga", 0.6667, 0.8333, 0.1175], ["Ga", 0.5, 0.0, 0.1175], ["Ga", 0.6667, 0.3333, 0.1175], ["Ga", 0.8333, 0.6667, 0.1175], ["Ga", 0.8333, 0.1667, 0.1175], ["N", 0.1667, 0.6667, 0.132], ["N", 0.3333, 1.0, 0.132], ["N", 0.1667, 0.1667, 0.132], ["N", 0.3333, 0.5, 0.132], ["N", 0.5, 0.8333, 0.132], ["N", 0.5, 0.3333, 0.132], ["N", 0.6667, 0.6667, 0.132], ["N", 0.8333, 1.0, 0.132], ["N", 0.6667, 0.1667, 0.132], ["N", 0.8333, 0.5, 0.132], ["N", 0.0, 0.8333, 0.132], ["N", 1.0, 0.3333, 0.132], ["Ga", 0.1667, 0.6667, 0.1763], ["Ga", 0.3333, 1.0, 0.1763], ["Ga", 0.1667, 0.1667, 0.1763], ["Ga", 0.3333, 0.5, 0.1763], ["Ga", 0.5, 0.8333, 0.1763], ["Ga", 0.5, 0.3333, 0.1763], ["Ga", 0.6667, 0.6667, 0.1763], ["Ga", 0.8333, 1.0, 0.1763], ["Ga", 0.6667, 0.1667, 0.1763], ["Ga", 0.8333, 0.5, 0.1763], ["Ga", 0.0, 0.8333, 0.1763], ["Ga", 1.0, 0.3333, 0.1763], ["N", 0.0, 0.5, 0.1907], ["N", 0.1667, 0.8333, 0.1907], ["N", 0.0, 0.0, 0.1907], ["N", 0.1667, 0.3333, 0.1907], ["N", 0.3333, 0.6667, 0.1907], ["N", 0.3333, 0.1667, 0.1907], ["N", 0.5, 0.5, 0.1907], ["N", 0.6667, 0.8333, 0.1907], ["N", 0.5, 0.0, 0.1907], ["N", 0.6667, 0.3333, 0.1907], ["N", 0.8333, 0.6667, 0.1907], ["N", 0.8333, 0.1667, 0.1907], ["Ga", 0.0, 0.5, 0.235], ["Ga", 0.1667, 0.8333, 0.235], ["Ga", 0.0, 0.0, 0.235], ["Ga", 0.1667, 0.3333, 0.235], ["Ga", 0.3333, 0.6667, 0.235], ["Ga", 0.3333, 0.1667, 0.235], ["Ga", 0.5, 0.5, 0.235], ["Ga", 0.6667, 0.8333, 0.235], ["Ga", 0.5, 0.0, 0.235], ["Ga", 0.6667, 0.3333, 0.235], ["Ga", 0.8333, 0.6667, 0.235], ["Ga", 0.8333, 0.1667, 0.235], ["N", 0.1667, 0.6667, 0.2495], ["N", 0.3333, 1.0, 0.2495], ["N", 0.1667, 0.1667, 0.2495], ["N", 0.3333, 0.5, 0.2495], ["N", 0.5, 0.8333, 0.2495], ["N", 0.5, 0.3333, 0.2495], ["N", 0.6667, 0.6667, 0.2495], ["N", 0.8333, 1.0, 0.2495], ["N", 0.6667, 0.1667, 0.2495], ["N", 0.8333, 0.5, 0.2495], ["N", 0.0, 0.8333, 0.2495], ["N", 1.0, 0.3333, 0.2495], ["H", 0.3333, 1.0, 0.2726], ["H", 0.1667, 0.1667, 0.2726], ["H", 0.3333, 0.5, 0.2726], ["H", 0.5, 0.8333, 0.2726], ["H", 0.6667, 0.6667, 0.2726], ["H", 0.6667, 0.1667, 0.2726], ["H", 0.8333, 0.5, 0.2726], ["H", 0.0, 0.8333, 0.2726], ["H", 1.0, 0.3333, 0.2726], ["Zr", 0.8145, 0.9948, 0.931], ["Zr", 0.5784, 0.5853, 0.7495], ["O", 0.6563, 0.8385, 0.9592], ["Zr", 0.1673, 0.6639, 0.6984], ["O", 0.2935, 0.9016, 0.8482], ["O", 0.1913, 0.5625, 0.7335], ["O", 0.7003, 0.339, 0.6753], ["O", 0.4638, 0.6852, 0.8625], ["O", 0.7004, 0.5166, 0.7281], ["O", 0.6231, 0.9206, 0.9056], ["O", 0.343, 0.8409, 0.7252], ["O", 0.7362, 0.5875, 0.8293], ["O", 0.993, 0.3719, 0.7961], ["O", 0.851, 0.1712, 0.6773], ["O", 0.789, 0.0828, 0.7805], ["O", 0.8467, 0.6634, 0.6767], ["Ti", 0.9541, 0.3228, 0.9282], ["O", 0.9391, 0.0038, 0.736], ["O", 0.1697, 0.6284, 0.7869], ["O", 0.2035, 0.3113, 0.8884], ["Ti", 0.7639, 0.8995, 0.7628], ["O", 0.5448, 0.4132, 0.7845], ["O", 0.0792, 0.7548, 0.9032], ["Zr", 0.4928, 0.7224, 0.9278], ["Zr", 0.3007, 0.3285, 0.9287], ["O", 0.0419, 0.9024, 0.8549], ["O", 0.0099, 0.5149, 0.6744], ["O", 0.9544, 0.1412, 0.8422], ["O", 0.624, 0.2259, 0.7802], ["O", 0.3409, 0.1809, 0.9586], ["Zr", 0.483, 0.9162, 0.8743], ["O", 0.797, 0.3075, 0.9097], ["Zr", 0.5957, 0.0298, 0.7943], ["O", 0.9766, 0.9831, 0.6771], ["O", 0.9837, 0.6198, 0.7245], ["Ti", 0.1114, 0.0448, 0.7606], ["O", 0.216, 0.4297, 0.8312], ["O", 0.1535, 0.62, 0.854], ["O", 0.1194, 0.9269, 0.7919], ["O", 0.6549, 0.9887, 0.7232], ["O", 0.7293, 0.7301, 0.7819], ["Ti", 0.3361, 0.3125, 0.6969], ["O", 0.9478, 0.1751, 0.9069], ["O", 0.9726, 0.9815, 0.9595], ["O", 0.8452, 0.1679, 0.9582], ["O", 0.1737, 0.217, 0.7847], ["Zr", 0.6256, 0.6384, 0.8623], ["O", 0.4978, 0.0238, 0.9592], ["Ti", 0.7759, 0.3926, 0.8759], ["O", 0.0108, 0.6973, 0.8264], ["Zr", 0.356, 0.7076, 0.7637], ["O", 0.8805, 0.5102, 0.7852], ["O", 0.4944, 0.4992, 0.9576], ["O", 0.2311, 0.1731, 0.8449], ["O", 0.1576, 0.3222, 0.9572], ["Zr", 0.4112, 0.2232, 0.8642], ["O", 0.1813, 0.8478, 0.6779], ["O", 0.9318, 0.9726, 0.7891], ["Zr", 0.258, 0.521, 0.8733], ["Zr", 0.8886, 0.7946, 0.8173], ["Zr", 0.3116, 0.0003, 0.7115], ["O", 0.0098, 0.4907, 0.9582], ["O", 0.6379, 0.8229, 0.674], ["Zr", 0.1625, 0.6617, 0.9332], ["O", 0.8277, 0.6623, 0.9572], ["O", 0.4673, 0.0813, 0.8919], ["O", 0.999, 0.2793, 0.7402], ["O", 0.7402, 0.7738, 0.7284], ["O", 0.3436, 0.6995, 0.6748], ["O", 0.4818, 0.329, 0.9078], ["O", 0.6219, 0.3026, 0.8522], ["O", 0.6354, 0.6696, 0.9088], ["O", 0.5113, 0.0034, 0.6772], ["Zr", 0.6868, 0.1662, 0.7027], ["O", 0.1095, 0.9114, 0.7301], ["Zr", 0.3391, 0.3841, 0.8089], ["O", 0.3299, 0.6818, 0.9595], ["O", 0.4161, 0.147, 0.8184], ["Ti", 0.8144, 0.4958, 0.7034], ["Ti", 0.4913, 0.2533, 0.7564], ["O", 0.4632, 0.4558, 0.6749], ["Zr", 0.9819, 0.1882, 0.8001], ["O", 0.4351, 0.3715, 0.7337], ["Ti", 0.1123, 0.7843, 0.8609], ["Zr", 0.011, 0.1745, 0.7063], ["Zr", 0.0602, 0.1064, 0.8735], ["Ti", 0.2897, 0.9751, 0.8081], ["O", 0.593, 0.0031, 0.8379], ["O", 0.3817, 0.9006, 0.7872], ["O", 0.2033, 0.0859, 0.9077], ["Zr", 0.4947, 0.1676, 0.9352], ["O", 0.5141, 0.1669, 0.7224], ["O", 0.4034, 0.5535, 0.7803], ["O", 0.6469, 0.3446, 0.9573], ["O", 0.4635, 0.4271, 0.8472], ["O", 0.1743, 0.3134, 0.6775], ["O", 0.0925, 0.48, 0.9062], ["Ti", 0.5217, 0.8308, 0.6998], ["Zr", 0.6703, 0.5276, 0.9327], ["O", 0.3216, 0.0963, 0.7595], ["O", 0.7657, 0.8188, 0.8462], ["Zr", 0.7095, 0.4117, 0.8092], ["O", 0.3369, 0.1588, 0.6775], ["O", 0.8135, 0.3477, 0.7263], ["Zr", 0.0642, 0.9117, 0.9285], ["O", 0.3625, 0.5261, 0.9131], ["O", 0.1501, 0.8208, 0.9586], ["O", 0.1855, 0.1745, 0.7233], ["O", 0.4754, 0.6838, 0.7279], ["O", 0.3365, 0.7515, 0.9037], ["Ti", 0.0487, 0.5475, 0.8187], ["O", 0.8786, 0.4263, 0.8424], ["Zr", 0.994, 0.456, 0.7537], ["O", 0.5742, 0.8471, 0.7759], ["O", 0.9188, 0.9286, 0.9037], ["O", 0.7574, 0.536, 0.8905], ["Zr", 0.9231, 0.828, 0.707]]}, "definitions": "The barrier for holes is the channel's valence edge less the insulator's, and that for electrons is the insulator's conduction edge less the channel's. By our own rule, the glass's valence edge passes over one filled level for every 20 anions, which in oxides usually puts it 0.2 to 0.7 eV under the highest, and with nitrogen can put it further. Its conduction edge passes over up to as many empty levels that are spread over fewer than ten atoms.", "run_times": ["r²SCAN and HSE06 on the channel's crystal (4 atoms): 11 s on 16 vCPUs (Intel Xeon).", "melt, quench and vibrations of the glass with PET-MAD, 6 runs (99 atoms): 1,515 to 1,631 s each on 4 vCPUs (AMD EPYC).", "r²SCAN relaxation of the glass in the DFT code, 6 runs (99 atoms): 95 to 451 s each on 16 vCPUs (AMD EPYC, Intel Xeon).", "levels of the glass in the DFT code, once with HSE06 and twice with dielectric-dependent PBE0, 6 runs (99 atoms): 178 to 382 s each on 16 vCPUs (AMD EPYC, Intel Xeon).", "melt and quench of the insulator on the channel with PET-MAD, 10 runs (285 atoms): 731 to 1,541 s each on 16 vCPUs (AMD EPYC, Intel Xeon).", "r²SCAN relaxation of the stack in the DFT code, 10 runs (375 atoms): 369 to 845 s each on 16 vCPUs (AMD EPYC, Intel Xeon)."]}